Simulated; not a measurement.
{"film": "amorphous In–Ga–Zn oxide (In:Ga:Zn = 1:1:4)", "defect": "one H in an oxygen vacancy", "series": "Single H atoms in oxygen vacancies in amorphous In–Ga–Zn oxide (In:Ga:Zn = 1:1:4), from site to site", "method": "Plane-wave PAW DFT in our DFT code, at the one k-point (¼, ¼, ¼) and at the film's own fixed lattice. r²SCAN found the structures, with the middle of a smooth cutoff at 330 eV in the searches and then at 540 eV. HSE06, DD-PBE0 and HISS are single points at those structures, at 510 eV. DD-PBE0 has 1/ε∞ = 0.272 of exact exchange, by the film's calculated ε∞, and HISS is a double range-separated hybrid. An even number of electrons was relaxed without spin, and then tested for a lower magnetic state in r²SCAN, but in the hybrids only at saddles with a narrow gap. \"HSE06, relaxed\" is no single point, but has each structure converged again in HSE06. At each charge DFT relaxed starting structures about the site, and for a full shell that stayed there a learned potential proposed more. The lowest form at the site was taken, which needn't be the lowest in the cell. Where hops were searched, it then settled, step by step, into any lower minimum that it reaches with its electrons kept, either over less than 0.2 eV or, if that minimum is no hop away, by a way no higher than its lowest hop. Values are for the settled form unless they say otherwise. Only forms with the H on metal were searched, and a hydroxyl beside trapped electrons may lie lower. Further electrons count as the defect's if a metal within 4.2 Å of the H has a good share of them, so their trap may be a new bond beside it. Some starts at −1 moved metals or an O by 1 to 3 Å to make room for one, and how fast such a form arises is unknown. The learned potential followed up only the first round of those starts, and only where that gave a new or lower form. A formation energy has the Fermi level at the conduction edge, counts O from ½O₂ and H from ½H₂ at rest, and has Kumagai and Oba's correction for a charge's images. A level (q/q′) is the Fermi level at which those charges tie. Levels are counted from the same method's conduction edge in the perfect cell, with its atoms at rest, so a negative one is in the gap and a positive one in the band. That edge is at Γ, from a 2×2×2 mesh. Electrons that spread over more than a quarter of the atoms are the band's, and give no value. Atoms' shares and charges, lengths and harmonic wavenumbers are r²SCAN's. A free energy adds the ideal gas and three modes for each atom that comes or goes, and no other change in the film's vibrations or edges. To see whether the glass itself had relaxed, each full shell's form was undone, with any missing O put back in the best of up to 25 holes. A form one hop away wasn't, and may include such a gain. It's the end of one of the lowest few hops, and others may end lower. In, Ga and Zn count as bonded to O within 2.65, 2.35 and 2.5 Å, and to H within 2.45, 2.2 and 2.25. A bond to O is broken or made if it passes that by 0.15 Å on both sides. Coordinates are in Å from the O, the vacant site, the H or the middle of two H.", "film's_making": "The film is modelled by 6 cubic, periodic and stoichiometric cells of 156 atoms, with no surface and no hydrogen of their own. A learned potential cooled each from a melt, at 10 K/ps from 1,900 to 700 K, at no pressure. 2 more of this film's cells were dropped for beginning to crystallise. r²SCAN relaxed the cells to zero pressure, though a cube keeps a shear stress of about 1 GPa, and aged them: it put a vacancy (neutral, and +2) or a proton at each O, or a hydride beside each metal atom, relaxed, undid that and relaxed again, and kept any form that was over 0.04 eV lower with no O–O or metal–metal bond. A wider search can still find lower ones. A sputtered or ALD film isn't made so, and its structure may differ.", "known_errors": "At 34 sites r²SCAN's search was repeated with twice the effort and another seed. Of their 60 forms, 49 kept their energy within 0.05 eV. Seven came out lower, by up to 0.4 eV (about 30% of r²SCAN's gap), and four higher, by up to 0.75. Forms in five compositions were relaxed again in cells eight times as large, in r²SCAN at the lower cutoff and with no new search. Some bare vacancies then gave their electrons to the band, and fell by 0.4 to 1.5 eV (30% of r²SCAN's gap or more), so the small cell can hold forms that a film wouldn't. They were all three neutral ones whose filled level lay within 0.3 eV of the conduction edge, three of 13 from there to 0.7, and seven of nine at +1 within 0.6, but none of 13 deeper forms. With electrons kept at the defect, 39 levels moved by 0.05 eV (root mean square; 4% of that gap), and 81 formation energies by 0.06, but 20 others, in which more than five atoms move over 0.5 Å, by 0.18 (15%). At the same structures, 16 r²SCAN levels differed in VASP by 0.04 eV, and 40 formation energies by 0.07 (root mean squares; 3 and 5% of the gap). From each method's conduction edge, 29 levels lay on average 0.57 eV higher in r²SCAN than in the RPA with G₀W₀'s edge, and 0.40 higher in HSE06 (19 and 14% of G₀W₀'s gap). DD-PBE0's and HISS's differed from the RPA's by 2 and 5% of it (root mean squares), though their gaps are 17% wider. Those tests were made before starts that rearrange the film were added at −1. With about twice the starts, that form's energy then stayed within 0.05 eV at 11 of 16 sites, fell at two, by up to 0.7 eV (about half of r²SCAN's gap), and rose at three, by up to 0.5. In cells eight times as large, 20 forms with two electrons trapped beside one H were relaxed again too. Five of the nine whose filled level lay over r²SCAN's conduction edge or within 0.3 eV of it gave them to the band, but none of 11 deeper ones. With their electrons kept, their levels moved by 0.05 eV (root mean square; 3% of r²SCAN's gap). ", "lab_check": "We found no measured thermodynamic level or formation energy of this defect in an amorphous film, so those and their trends with composition are unchecked. In crystalline ZnO, r²SCAN makes H on an O site a shallow donor, as is observed. Five of hydrogen's harmonic wavenumbers in crystalline ZnO and In₂O₃ were 5.3% from measured ones in r²SCAN (root mean square, with the stretches' anharmonicity taken out), which just misses our bar of 5%. This defect's two were 8% low and 5% high. HSE06's gap of amorphous InGaZnO₄ is 21% under measured ones, and DD-PBE0's and HISS's are 8 to 9% over.", "cell": {"atoms": "In12 Ga12 Zn48 O84", "side_Å": 12.43, "film's_density_g/cm³": 5.7}, "site": "cell 2, site 146 (InGaZn), an O that was chosen at random, apart from its cell's others", "that_O_in_the_perfect_film": {"its_metals_(and_how_many_O_each_has)": "Ga at 1.86 Å (4 O), Zn at 2.06 Å (5 O), In at 2.09 Å (6 O)", "Bader_charge_e": -1.29, "electron's_potential_energy_over_the_mean_at_O_eV": 0.44, "atoms_within_3.5_Å_xyz": "O 0.00 0.00 0.00; Ga -0.19 0.81 1.66; Zn 0.34 1.42 -1.45; In 1.58 -1.29 -0.45; O 1.44 0.26 2.34; O 1.52 0.10 -2.41; O -1.00 2.44 1.24; O -1.65 1.78 -1.63; O 1.41 2.76 -0.30; O 1.41 -2.42 1.40; O -3.13 -0.19 0.20; In -2.33 -1.50 1.54; O -1.67 0.30 2.74; O -1.46 -2.97 0.25; O 3.35 -0.04 -0.32; Zn 3.00 1.75 0.26"}, "cell's_gap_eV": {"HSE06": 2.4, "DD-PBE0": 3.3, "HISS": 3.3, "HSE06, relaxed": 2.43}, "calculated_static_permittivity_in_the_correction": 12.2, "charges": [{"charge": "+1", "starting_structures": "28", "hydrogen_is": "H on metal", "hydrogen": [{"nearest_O_Å": 2.6, "its_metals": "In at 1.80 Å (4 O), Zn at 1.95 Å (4 O)", "Bader_charge_e": -0.41}], "from_the_chosen_site_Å": 0.89, "film's_change": {"furthest_move": "O by 0.80 Å", "move_over_0.5_Å": "5 O, 2 Ga and 2 Zn", "bonds_broken": "2 In–O, 1 Ga–O and 1 Zn–O", "bonds_made": "1 In–O, 3 Ga–O and 2 Zn–O"}, "H's_wavenumbers_cm⁻¹": [1518, 724, 606], "of_which_the_images'_correction_in_r²SCAN_eV": 0.14, "a_lower_form_one_hop_away": {"hop": "from H on metal to a hydroxyl"}, "to_add_for_a_free_energy_eV": {"note": "Those two gases can't be in equilibrium together. In H₂, water sets a far lower potential for O, which wasn't calculated."}}, {"charge": "0", "starting_structures": "7, of which 7 gave electrons to the conduction band"}, {"charge": "−1", "starting_structures": "67, of which 48 gave electrons to the conduction band and 1 trapped their charge elsewhere in the film", "hydrogen_is": "H on metal", "hydrogen": [{"nearest_O_Å": 2.558, "its_metals": "Ga at 1.60 Å (3 O), In at 2.21 Å (5 O)", "Bader_charge_e": -0.48}], "trapped_electrons": {"of_the_highest_filled_level": "In with 4 O has 27% (and gains 0.83 e)"}, "from_the_chosen_site_Å": 1.02, "film's_change": {"furthest_move": "Zn by 0.87 Å", "move_over_0.5_Å": "1 Zn and 1 O", "bonds_broken": "1 In–O and 2 Zn–O", "bonds_made": "1 Zn–O"}, "H's_wavenumbers_cm⁻¹": [1770, 852, 682], "trapped_electrons'_Kohn–Sham_level_eV": {"r²SCAN": 0.48, "HSE06": 0.12, "DD-PBE0": -0.62, "HISS": -0.14, "HSE06, relaxed": -0.17}, "of_which_the_images'_correction_in_r²SCAN_eV": 0.09, "to_add_for_a_free_energy_eV": {"for its H, against 0.05 bar of H₂": {"100 °C": 0.32}, "note": "Those two gases can't be in equilibrium together. In H₂, water sets a far lower potential for O, which wasn't calculated."}}], "stable_charge_at_the_conduction_edge,_before_any_hop": {"r²SCAN": "+1", "HSE06": "+1", "DD-PBE0": "+1", "HISS": "+1", "HSE06, relaxed": "+1"}, "those_methods_agree_on_it": true, "notes": ["At charge −1, in r²SCAN, HSE06, HISS and relaxed HSE06, the highest filled level lies over the conduction edge or within 0.3 eV of it, so in a larger cell the band may take its electrons."], "note_on_the_runs": "A run of rough relaxations has up to four, with the time of all and the steps of the longest.", "run_times": ["rough r²SCAN relaxations of a search, in our DFT code, 20 runs (156 atoms): 28 to 804 s each on 8 vCPUs (AMD EPYC, Intel Xeon).", "relaxations with a learned potential, and not DFT, 2 runs (156 atoms): 6 to 8 s each on one shared H100.", "rough r²SCAN relaxations of a search, in our DFT code, 24 runs (156 atoms): 152 to 1,725 s each on 4 vCPUs (AMD EPYC, Intel Xeon).", "r²SCAN relaxation and single point, in our DFT code, 4 runs (156 atoms): 209 to 355 s each on 8 vCPUs (AMD EPYC, Intel Xeon).", "single points in HSE06, DD-PBE0, HISS, with the search for lower states, in our DFT code, 2 runs (156 atoms): 35 to 36 s each on one H200.", "HSE06 relaxation and single point, in our DFT code, 2 runs (156 atoms): 18 to 25 s each on one H200.", "r²SCAN force constants by finite differences, in our DFT code, 3 runs (156 atoms): 214 to 601 s each on 8 vCPUs (AMD EPYC, Intel Xeon).", "single points in HSE06, DD-PBE0, HISS, with the search for lower states, in our DFT code (156 atoms): 44 s on one H100.", "HSE06 relaxation and single point, in our DFT code (156 atoms): 26 s on one H100.", "the molecule O₂ in each method, in our DFT code (2 atoms): 50 s on one H200.", "the molecule H₂ in each method, in our DFT code (2 atoms): 51 s on one H200.", "single points in r²SCAN, HSE06, DD-PBE0, HISS, with the search for lower states, in our DFT code (156 atoms): 108 s on one H200.", "single points in HSE06, with the search for lower states, in our DFT code (156 atoms): 43 s on one H200."]}